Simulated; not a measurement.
{"formula": "Ag3PSe4", "space_group": "Pmn2_1", "property": "point defect", "of": {"defect": "Cd on Ag's site", "site": ["Ag", "4b", 0.2045, 0.2793, 0.3778]}, "method": {"name": "r²SCAN supercell at one k-point, searched from several starting structures in PBEsol, corrected for its size, and set against HSE06's band edges", "program": "VASP 6.6.1, with our DFT code for the band edges and the permittivity, and pydefect 0.10.1 for the correction", "known_error": "Twenty donors' levels were 0.15 eV from measured ones on average, but the seven deeper than 0.1 eV were 0.4 off and the worst 1.4; formation energies were 0.5 eV off for Schottky and Frenkel pairs, nearly all in halides, and a like calculation of neutral oxygen vacancies was 0.8 eV off."}, "notes": ["A DX centre isn't ruled out, since the search has missed that deep state of charge −1 in other such donors. Only the nearest neighbours are listed, so longer bonds may be left out.", "The remaining notes are on the crystal's structure and ground state.", "r²SCAN puts Cu's and Ag's filled d levels too high, so such a compound's gap is typically 0.6 to 1.1 eV too narrow, and can close."], "caution": "Some of these results are doubtful; see the notes after them.", "structure": {"cell": {"a": 7.959, "b": 7.343, "c": 6.674}, "sites": [["Ag", "2a", 0, 0.1622, 0], ["Ag", "4b", 0.2045, 0.2793, 0.3778], ["P", "2a", 0, 0.7984, 0.4077], ["Se", "2a", 0, 0.0645, 0.5694], ["Se", "2a", 0, 0.8105, 0.0744], ["Se", "4b", 0.2252, 0.6372, 0.5032]], "relaxed_in": "r²SCAN", "starting_structure": "a calculated one from the Materials Project"}, "values": {"stable_charges": null, "transition_levels": null, "formation_energy_with_fermi_level_at_valence_band_top_eV": null, "formation_energy_with_fermi_level_in_mid_gap_eV": null}, "ground_state": {"method": "r²SCAN", "program": "our DFT code", "energy_above_hull_meV_per_atom": 2, "magnetic_order": "none"}, "notes_on_the_results": {"notes": ["Charges from +1 to −3 were calculated, in a supercell of 48 atoms whose images lie 9.9 Å apart. There, at one mean-value k-point, away from Γ, VASP relaxed 18 defect structures with PBEsol, and then, with r²SCAN, the best at each charge that the defect held. A relaxation stops, often at its first step in the second functional, once it is predicted to gain under 4 meV more in the first or 8 meV in the second, and that gain is counted. One that runs out of steps may have up to 50 meV left. The size correction (after Kumagai and Oba) uses a static permittivity of 10.7 to 11.8 by axis. Of two sites it is on the one that is lowest at a charge of +1, by 0.05 eV in PBEsol. Its other charges were started only there, and on another site its levels may differ.", "The band edges are HSE06's, by our DFT code, 1.4 eV apart. Aligned by the mean electrostatic potential, HSE06's valence-band top lies 0.38 eV below r²SCAN's, and its conduction-band bottom 0.21 eV above r²SCAN's, whose gap is 0.82 eV with the supercell's settings. Unless it is said below, a deep level stays put while those edges move, so its depth changes by that edge's shift.", "The defect's levels aren't settled, since at a charge of −1 and −2 the whole cell rearranged. Started from the same rearrangement, the perfect supercell gains nothing that matters in PBEsol, so the rearrangement is the defect's own, and reaches too far for this cell.", "The study goes on without counting those runs of the defect, so none of the numbers below is settled. That leaves no calculated state at a charge of −1 and −2, though one there may be stable. It may lie far lower, so any formation energy below may be far too high, and any charge beyond those that were calculated is a guess. As the Fermi level rises through the gap, the defect's charge goes from +1 to 0. (+1/0) is shallow: no deeper state of its electron was found, and a hydrogen-like model with a calculated band mass of 0.2 free-electron masses binds it by roughly 0.021 eV.", "At a charge of +1, it has 4 Se at 2.65 to 2.72 Å, where Ag had 4 Se at 2.60 to 2.77 Å and 1 Ag at 3.12 Å, and lies 0.3 Å off the site.", "Formation energy, not settled: 0.75 eV with the Fermi level in mid-gap (0.05 eV at the valence-band top and 1.43 eV at the conduction-band bottom), under the conditions of growth that favour the defect most, with chemical potentials, counted from the elements at 0 K, of −1.58 eV for Cd and −0.26 eV for Ag, in equilibrium with solid Ag₇PSe₆ from the Materials Project and solid Cd₂P₂Se₆ from the Materials Project. These energies put the crystal 2 meV per atom above its competing phases of other formulas, which is within the functional's error, so it is taken as level with them, which narrows the chemical potentials' range or fixes them.", "At a charge of −1, −2 and −3 at least one starting structure didn't settle, or rearranged the whole cell, and is left out.", "These further numbers aren't settled. States at a charge of −1 and −2 aren't counted, since the whole cell rearranged. If they are counted, then by r²SCAN's own states, at +1, 0, −1 and −2, (+1/−1) lies 0.23 eV below the conduction-band bottom, and the uncounted state at a charge of −2 misses being stable by 0.29 eV.", "The remaining notes are on the crystal's structure and ground state.", "The crystal's relaxation moved far from the starting structure."]}, "run_times": {"this_property": ["Our DFT code, r²SCAN single point (16 atoms, 36 k-points): 24 s on 4 vCPUs (AMD EPYC).", "Our DFT code, HSE06 single point with band energies (16 atoms, 54 k-points, bands at 1 k-point): 6.0 min on 16 vCPUs (Intel Xeon).", "Our DFT code, r²SCAN single point with band energies (16 atoms, 54 k-points, bands at 4 k-points): 28 s on 4 vCPUs (AMD EPYC).", "Our DFT code, r²SCAN DFPT Γ-point phonons, permittivity and Born charges with their ground state (16 atoms, 72 k-points, 252-point k-mesh for the density and further k-points of its own for the field's response): 6.7 min on 16 vCPUs (Intel Xeon).", "pydefect, finite-size charge corrections, 20 runs: 1 to 4 s each on 4 vCPUs, summing to 48 s.", "Its runs, timed or not, include those on the perfect crystal, and any on an element, but not those behind its hull of competing phases."]}}